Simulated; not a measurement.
{"formula": "In3SnSe6", "space_group": "P2_1/m", "property": "orbital make-up of the electronic states", "method": {"name": "r²SCAN+rVV10, with Löwdin's projections of the states", "program": "our DFT code", "known_error": "In our tests on 61 crystals, our DFT code and VASP agreed within 0.05 eV on a centre and 1 point on a share nine times in ten, but another choice of orbitals often changes a share by 10 to 60% of itself, and typically moves a centre by 0.1 eV, or by 0.3 for an early metal's d and 0.7 for a metal's p."}, "notes": ["Our DFT code projects the states on free atoms' orbitals, made orthogonal by Löwdin's method, and our own script averages over energy, so counts and shares are approximate.", "A shell's centre is the mean energy of the middle 80% of its filled states, over all its element's atoms, and its marks are the means around their 10% and 90% points. Its count includes its share of the bonds, so a formally empty shell has one too.", "Energies are from the Fermi level, and states are counted down to −17 eV. A shell may have gaps between its marks, so its centre is a mean and needn't be a level. Weight in a distant band can pull a mark far out, and the centre too.", "Densities of states are of both spins, and are converged to about 5%, except beside narrow peaks and in dips. Those at the Fermi level are averaged over about 0.1 eV, so beside a steep edge they take in its tail.", "The rest of the states lies in shells that aren't named, such as most elements' outer s, or in no orbital, as between the atoms.", "These states are calculated without spin–orbit coupling, which would split In 5p, Se 4p and Sn 5p."], "structure": {"cell": {"a": 11.693, "b": 3.89, "c": 12.89, "beta": 119.35}, "sites": [["In", "2e", 0.0743, 0.25, 0.3855], ["In", "2e", 0.2688, 0.25, 0.0425], ["In", "2e", 0.6372, 0.25, 0.689], ["Sn", "2e", 0.2692, 0.25, 0.7594], ["Se", "2e", 0.0426, 0.25, 0.7727], ["Se", "2e", 0.3239, 0.25, 0.4368], ["Se", "2e", 0.489, 0.25, 0.2543], ["Se", "2e", 0.64, 0.25, 0.0606], ["Se", "2e", 0.85, 0.25, 0.906], ["Se", "2e", 0.855, 0.25, 0.4212]], "relaxed_in": "r²SCAN+rVV10", "starting_structure": "a calculated one from the Alexandria database"}, "values": {"filled_shells": {"In 5s": {"electrons_per_atom": 1.0, "centre_eV": -5.86, "lower_mark_eV": -11.6, "upper_mark_eV": -3.2}, "In 5p": {"electrons_per_atom": 1.6, "centre_eV": null, "lower_mark_eV": null, "upper_mark_eV": -1.6}, "Sn 5s": {"electrons_per_atom": 1.6, "centre_eV": -6.31, "lower_mark_eV": -10.0, "upper_mark_eV": -1.1}, "Sn 5p": {"electrons_per_atom": 1.9, "centre_eV": null, "lower_mark_eV": null, "upper_mark_eV": -1.4}, "Se 4p": {"electrons_per_atom": 4.5, "centre_eV": -2.51, "lower_mark_eV": -5.5, "upper_mark_eV": -0.7}}, "states_at_the_fermi_level_per_eV_per_atom": 0.12, "mean_states_per_eV_per_atom_in_ranges_from_the_fermi_level": {"−1.5 to 0 eV": 0.63, "−0.3 to 0 eV": 0.14, "0 to 0.3 eV": 0.16, "0 to 1.5 eV": 0.12}, "shares_at_the_fermi_level_percent": {"Se 4p": 67, "Sn 5s": 16, "Sn 5p": 6, "In 5p": 4, "In 5s": 3, "the rest": 4}, "states_at_the_fermi_level_per_eV_per_atom_of_its_element": {"In 5s": 0.01, "In 5p": 0.016, "Sn 5s": 0.2, "Sn 5p": 0.069, "Se 4p": 0.13}}, "ground_state": {"method": "r²SCAN+rVV10", "program": "our DFT code", "energy_above_hull_meV_per_atom": 68, "magnetic_order": "none"}, "notes_on_the_results": {"notes": ["Part of In 5p lies far down, among the s bands, which pull its lower mark down to −13.2 eV, and can pull its centre too, which comes out at −5.74 eV, so neither is given as a value.", "Part of Sn 5p lies far down, among the s bands, which pull its lower mark down to −13.1 eV, and can pull its centre too, which comes out at −4.61 eV, so neither is given as a value.", "Within 1.5 eV of the Fermi level the density of states, per eV and atom and averaged over about 0.1 eV, is highest (0.97) at the lower end of that range. Unaveraged, it is under 0.002, as in a gap or a very light band, from about +0.60 to +1.00 eV."]}, "run_times": {"this_property": ["Our DFT code, r²SCAN+rVV10 single point with density of states (20 atoms, 144 k-points, 714-point k-mesh for the density of states): 93 s on 16 vCPUs (AMD EPYC)."]}}